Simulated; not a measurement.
{"formula": "Ta2WFe", "space_group": "P4/mmm", "property": "magnetic moments under pressure", "method": {"name": "r²SCAN, from cells of slightly less and more volume with the shape and atoms relaxed, at 0 K", "program": "dft", "known_error": "In our tests of r²SCAN on three strongly magnetic metals, the net moment's fall with pressure was within 12% of the measured one in two of them, but three times too small in YFe₂, and in 29 crystals whose d ln m/d ln V was 1 or more, another meta-GGA found no magnetic order in half, and typically differed by a factor of two in the rest."}, "notes": ["The values leave out spin–orbit coupling.", "The remaining notes are on the crystal's structure and ground state.", "r²SCAN puts the magnetic metals Cr, Fe and Co too low in energy beside many of their compounds, so one that has been made can seem unstable, most of all where that element is among its competing phases.", "r²SCAN can give a metal moments that are too large, or that the real one lacks, and can choose the wrong order."], "values": {"log_moment_slope_with_log_volume": 2.89, "hydrostatic_bulk_modulus_GPa": 222}, "structure": {"cell": {"a": 3.178, "c": 6.228}, "sites": [["Ta", "2g", 0, 0, 0.2577], ["W", "1c", 0.5, 0.5, 0], ["Fe", "1d", 0.5, 0.5, 0.5]], "relaxed_in": "r²SCAN", "starting_structure": "a calculated one from the Alexandria database"}, "ground_state": {"method": "r²SCAN", "program": "dft", "energy_above_hull_meV_per_atom": 54, "magnetic_order": "ferromagnetic"}, "notes_on_the_results": {"notes": ["With 2% less and more volume (steps of 0.02 in ln V), and the shape and atoms relaxed, in the same magnetic order, the pressure changes by +4.65 and −4.24 GPa, which is a bulk modulus of 222 GPa. Each 1% of volume changes a by 0.34% and c by 0.32%.", "The integral of the spin density's size, which is 0.71 μB per atom, changes by −5.68% when squeezed and by +5.88% when stretched, so d ln m/d ln V is 2.89. The net moment changes by −0.035 and +0.036 μB per formula unit."]}, "run_times": {"this_property": ["r²SCAN relaxation in a fixed cell, 5 runs (4 atoms, 3,388 k-points, spin-polarised): from 12 s (1 step) to 43 s (3 steps) on 16 vCPUs, summing to 1.9 min."]}}